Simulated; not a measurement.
{"property": "XPS core-level shifts at a defect", "host": "wurtzite AlN", "formula": "AlN", "space_group": "P6_3mc", "defect": "Ge on a site of Al next to Zr on a site of Al", "symbol": "Ge_Al–Zr_Al(0)", "charge": 0, "series": ["Core-level shifts of Ge in wurtzite AlN", "Core-level shifts of Zr in wurtzite AlN", "Core-level shifts of the host's atoms around a guest on a site of Al next to Zr on a site of Al in wurtzite AlN"], "method": "Every value is calculated by DFT, and not measured, in the plane-wave PAW program VASP 6.6.1. The cell has 160 sites, on a lattice from r²SCAN in our DFT code, with one mean-value k-point, a cutoff of 410 eV, a finer grid for the density than usual and the PAW files Al_GW, Ge_d_GW, N and Zr_sv. The start is the lowest state of this charge in an earlier search of many sites, shapes and spins, in r²SCAN and HSE06. Its relaxation is in the meta-GGA r²SCAN, as a closed shell. That state's bonds, charges and core levels are used to choose at most three atoms, within 5.5 Å of the defect. On that structure, r²SCAN, the screened hybrid HSE06 and the GGA PBEsol give each one's binding energy as the difference of two total energies (ΔSCF), without and with a whole core hole. Its electron leaves the cell, the valence electrons relax, and the atoms and the other core electrons are held. The hole has no spin, and there is no spin–orbit coupling. Such an energy holds a constant of the PAW file, so only its shift is given, from a reference in the same supercell. Our own code aligns each cell with the perfect one by its far atoms' core levels, and takes out the potential of a charged defect's images, as Kumagai and Oba's point charges (Phys. Rev. B 89, 195205) in the crystal's calculated static permittivity. Bader charges are from critic2, with the smooth valence density summed in the whole density's basins, so they can differ from all-electron ones. The warm-ups start from neutral atoms' density, which in a charged cell draws a harmless warning from VASP's mixer (BRMIX).", "definitions": "A positive shift is to a higher binding energy. It's that between two peaks of one sample, with one Fermi level, in the limit of few defects. A defect that moves the Fermi level also moves all the peaks together, which isn't counted. A charged defect's own potential is counted, with no screening by free carriers or by a nearby defect of the other sign. The initial-state part is from the Kohn–Sham core level in the ground state, and the screening part is the rest, which is negative where the electrons screen the hole better than at the reference. The final state is the one that an SCF with a closed shell reached, and there are no satellites, widths or intensities. Few atoms lie beside a dilute defect, so a shift doesn't show that its peak could be seen. A small v is a vacancy.", "lab_check": "This method missed its lab check, whose mark was a mean miss of 25%. On 36 shifts of a host's atom with one or two known bonds changed, r²SCAN's mean miss was 0.63 eV, or 56% of the measured shifts' mean size (59% in HSE06 and 52% in PBEsol). Of the 34 that were measured at 0.3 eV or more, it gave 33 the right sign and 1 almost no shift, but it gave the smaller shift of Si–H in silicon the wrong sign. All are lines of O, C, Si, Ge or As, so no metal's line was checked, and none was measured at a lone defect in a bulk crystal. They are of the same bond at a surface, at an interface or in a film, where its strain, screening and charge differ. Our shift was too large in 13 of the 14 where our defect was charged (mostly O–H), and too small in 15 of the 22 where it was neutral. On 6 shifts between two forms of a guest, mostly in heavily doped or implanted samples, r²SCAN's mean miss was 2.55 eV (89%), with every sign right. Most of that miss is from two shifts in SiO₂ between forms of opposite charge, which it made about 2.5 times too large.", "known_error": "In our tests in r²SCAN, a cell about twice as large moved 35 shifts at 16 charged defects by a mean 0.02 eV (1.5% of their mean size) and at most 0.08, and 12 shifts at 6 neutral ones by a mean 0.04 eV (6%) and at most 0.15, at a deep defect in silicon. A cutoff of 600 eV with harder PAW files for the light elements moved 20 shifts by a mean 0.01 eV (0.7%). Like atoms' core levels in the perfect cells differ by up to 0.04 eV, and mostly by under 0.01, so a shift of under 0.1 eV means little. Searching 61 defects again, with three times the random moves, found a lower state at 7 of their 183 stable charges (4%).", "lines": [{"line": "Ge 2p", "atom": "Ge1", "which": "the defect's own Ge", "neighbours_in_r²SCAN": "3 N at 1.96 to 1.98 Å", "Bader_charge_in_r²SCAN_e": 1.03, "against": "the line of Ge_Al(+1) in the same crystal", "shift_eV": {"r²SCAN": -1.8, "HSE06": -1.77, "PBEsol": -1.71}, "agreement_between_methods": "The three methods agree on the sign. They span 0.09 eV, or 5% of their mean size.", "parts_in_r²SCAN_eV": {"initial_state": -1.52, "screening": -0.28}, "alignment_and_images_included_in_r²SCAN_eV": -0.3, "reference_sites_in_r²SCAN": [{"neighbours": "4 N at 1.87 to 1.88 Å", "Bader_charge_e": 2.03}], "shift_in_r²SCAN_in_a_cell_of_320_sites_eV": -1.83}, {"line": "Zr 3d", "atom": "Zr2", "which": "the defect's own Zr", "neighbours_in_r²SCAN": "4 N at 2.01 to 2.14 Å", "Bader_charge_in_r²SCAN_e": 2.24, "against": "the line of Zr_Al(+1) in the same crystal", "shift_eV": {"r²SCAN": -1.0, "HSE06": -1.04, "PBEsol": -0.95}, "agreement_between_methods": "The three methods agree on the sign. They span 0.09 eV, or 9% of their mean size.", "parts_in_r²SCAN_eV": {"initial_state": -0.81, "screening": -0.19}, "alignment_and_images_included_in_r²SCAN_eV": -0.4, "reference_sites_in_r²SCAN": [{"neighbours": "5 N at 2.04 to 2.91 Å", "Bader_charge_e": 2.28}], "shift_in_r²SCAN_in_a_cell_of_320_sites_eV": -1.0}, {"line": "N 1s", "atom": "N6", "which": "the N whose bonds the defect changes most, or one of several such, which is on or near a site of its own, 2.0 Å from the nearest part of the defect", "neighbours_in_r²SCAN": "3 Al at 1.80 to 2.00 Å and 1 Zr at 2.01 Å", "Bader_charge_in_r²SCAN_e": -2.16, "against": "the line of N in the perfect crystal", "shift_eV": {"r²SCAN": -1.47, "HSE06": -1.47, "PBEsol": -1.35}, "agreement_between_methods": "The three methods agree on the sign. They span 0.12 eV, or 8% of their mean size.", "parts_in_r²SCAN_eV": {"initial_state": -1.17, "screening": -0.3}, "alignment_and_images_included_in_r²SCAN_eV": 0.1, "reference_sites_in_r²SCAN": [{"neighbours": "4 Al at 1.89 to 1.90 Å", "Bader_charge_e": -2.41}], "shift_in_r²SCAN_in_a_cell_of_320_sites_eV": -1.48}], "structure_in_r²SCAN": {"shape": "One Ge lies on a 4-fold site of Al, with 3 N at 1.96 to 1.98 Å. One Zr lies on a 4-fold site of Al, with 4 N at 2.01 to 2.14 Å. Those two atoms are 2.78 Å apart. Of the host's other atoms, these have drawn together: Al–N from 3.08 to 2.00 Å.", "largest_force_eV_per_Å": 0.03, "triplet_above_the_closed_shell_at_this_structure_and_k_point_eV": 1.69, "nearest_and_most_shifted_atoms": {"columns": "atom, x, y and z (Å from the defect's middle), Bader charge (e), and initial-state shift (eV; Al 2p, Ge 2p, N 1s and Zr 3d) from its own site in the perfect crystal, or for one of the defect's own atoms from its reference", "rows": ["Ge1 0.662 0.383 -1.161 +1.03 -1.52", "Zr2 -0.662 -0.383 1.161 +2.24 -0.81", "N3 2.306 -0.445 -1.842 -2.17 +0.59", "N4 0.771 2.222 -1.839 -2.17 +0.59", "N5 -0.915 -0.527 -1.942 -2.20 +0.29", "N6 1.030 0.597 1.609 -2.16 -1.17", "N7 -2.437 0.542 0.624 -2.23 +0.28", "N8 -0.749 -2.385 0.623 -2.23 +0.28", "N9 -0.820 -0.475 3.293 -2.24 -0.14", "Al10 0.851 0.492 3.602 +2.44 -0.08", "Al11 -0.796 -2.306 -1.284 +2.41 +0.17", "Al12 -2.400 0.461 -1.285 +2.41 +0.18", "Al13 -0.772 3.120 -1.184 +2.41 +0.18", "Al14 2.314 -2.231 -1.192 +2.41 +0.22", "Al15 -0.809 -0.468 -3.798 +2.42 -0.09", "Al16 2.477 -0.466 1.472 +2.41 -0.27", "N17 2.331 -2.214 0.715 -2.42 +0.28", "N18 2.487 -0.534 3.360 -2.40 -0.59", "N19 0.775 2.422 3.362 -2.40 -0.59", "N20 0.790 0.455 5.621 -2.40 -0.29"]}, "references": {"Ge_Al(+1)": "One Ge lies on a 4-fold site of Al, with 4 N at 1.87 to 1.88 Å.", "Zr_Al(+1)": "One Zr lies on a 4-fold site of Al, with 5 N at 2.04 to 2.91 Å."}, "primitive_cell_Å": ["3.1071 0.0000 0.0000", "-1.5536 2.6908 0.0000", "0.0000 0.0000 4.9789"], "supercell_matrix": [[-4, 0, 0], [1, -2, 2], [2, 5, 0]], "nearest_image_Å": 12.4}, "run_times": ["r²SCAN relaxation in VASP, with core levels and a triplet's single point, 3 runs (160 atoms): 377 to 456 s each on 16 vCPUs (AMD EPYC, Intel Xeon).", "r²SCAN relaxation of the perfect cell in VASP, with core levels (160 atoms): 212 s on 16 vCPUs (AMD EPYC).", "r²SCAN single point in VASP, and its Bader charges in critic2, 4 runs (160 atoms): 315 to 461 s each on 16 vCPUs (AMD EPYC, Intel Xeon).", "r²SCAN single points without a core hole and with each, in VASP, from a semilocal warm-up, 4 runs (160 atoms): 349 to 1,200 s each on 16 vCPUs (AMD EPYC, Intel Xeon).", "HSE06 single point without a core hole, in VASP, from a semilocal warm-up, 4 runs (160 atoms): 693 to 886 s each on 16 vCPUs (AMD EPYC, Intel Xeon).", "HSE06 single point with a core hole, in VASP, from a semilocal warm-up, 6 runs (160 atoms): 332 to 755 s each on 16 vCPUs (AMD EPYC, Intel Xeon).", "PBEsol single points without a core hole and with each, in VASP, from a semilocal warm-up, 4 runs (160 atoms): 110 to 469 s each on 16 vCPUs (AMD EPYC, Intel Xeon).", "PBEsol single point without a core hole, in VASP, from a semilocal warm-up (160 atoms): 184 s on 16 vCPUs (AMD EPYC).", "r²SCAN relaxation in VASP, with core levels and a triplet's single point, 3 runs (320 atoms): 1,372 to 1,931 s each on 32 vCPUs (AMD EPYC, Intel Xeon).", "r²SCAN relaxation of the perfect cell in VASP, with core levels (320 atoms): 374 s on 32 vCPUs (AMD EPYC).", "r²SCAN single points without a core hole and with each, in VASP, from a semilocal warm-up, 4 runs (320 atoms): 683 to 3,840 s each on 32 vCPUs (AMD EPYC)."]}